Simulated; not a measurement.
{"formula": "Sr3PuRe2N8", "space_group": "P-3m1", "property": "refractive index and optical absorption", "method": {"name": "r²SCAN by independent particles, moved to HSE06's gap, without excitons, local fields, phonons or spin–orbit coupling", "program": "dft", "known_error": "We have no test on magnets, and in our tests on 54 other crystals with direct gaps over 1.2 eV, it missed the refractive index measured below the gap by 3% on average."}, "notes": ["Spin–orbit coupling, which is left out, splits a partly filled f shell, and may change the gap and this spectrum markedly.", "The onsets share the error of HSE06's gap. We have no test on such magnets, and in our tests on four magnetic dioxides of actinides HSE06 missed the measured gap by 0.3 eV on average.", "The remaining notes are on the crystal's structure and ground state.", "A partly filled 5f shell has several states in r²SCAN, and a calculation can end in one that is up to 0.1 eV per atom above the lowest, with another gap and another ranking of the magnetic orders.", "r²SCAN puts the filled 5f levels of plutonium too high and the empty ones too low, so the real gap may be much wider than r²SCAN's.", "r²SCAN can choose the wrong magnetic order, or give one to a crystal that really has none."], "caution": "Some of these results are doubtful; see the notes after them.", "values": {"refractive_index_at_long_wavelengths": 2.63, "electronic_permittivity": 6.9, "refractive_index_at_589_nm": 2.92, "refractive_index_at_589_nm_by_polarisation": {"across c": 2.9, "along c": 2.97}, "birefringence_at_long_wavelengths": 0.132, "birefringence_at_589_nm": 0.125, "abbe_number": null, "onset_of_direct_absorption_at_1_per_μm_eV": 2.22, "onset_above_band_gap_eV": 0.09, "onset_of_direct_absorption_at_10_per_μm_eV": 2.82, "direct_absorption_at_589_nm_per_μm": 0, "efficiency_of_an_ideal_solar_cell_0.5_μm_thick_by_direct_absorption_percent": 17.1}, "structure": {"cell": {"a": 5.976, "c": 7.466}, "sites": [["Sr", "1a", 0, 0, 0], ["Sr", "2d", "1/3", "2/3", 0.337], ["Pu", "1b", 0, 0, 0.5], ["Re", "2d", "1/3", "2/3", 0.7831], ["N", "2d", "1/3", "2/3", 0.017], ["N", "6i", 0.1693, 0.8307, 0.6925]], "relaxed_in": "r²SCAN", "starting_structure": "a calculated one from the Alexandria database"}, "ground_state": {"method": "r²SCAN", "program": "dft", "energy_above_hull_meV_per_atom": 0, "magnetic_order": "antiferromagnetic"}, "notes_on_the_results": {"notes": ["Every transition is moved up by 1.18 eV, which makes the least direct gap 2.13 eV, as in HSE06. That is also its band gap.", "The transition across r²SCAN's least direct gap is forbidden or nearly so: its Kane energy 2|p|²/m is under 0.01 eV. The first transition at that point whose mean Kane energy is 1 eV or more lies 1.16 eV higher.", "Some polarisation reaches 1 per μm at 2.18 eV, and at 2.29 eV all of them do, a spread of 0.11 eV. By axis, it is first reached at 2.20 eV across c and 2.28 eV along c.", "Up to 9 eV, the mean ε₂, smoothed by 0.1 eV, has peaks of 6.8 at 3.6 eV, 8.1 at 4.5 eV and 6.6 at 7.8 eV.", "The mean index rises by 0.2254 from 656 to 486 nm, for an Abbe number of 8.5, which doesn't count, since the crystal absorbs at or near those wavelengths.", "Sunlight (AM1.5G) offers 11.9 mA/cm² above the band gap of 2.13 eV, of which a film 500 nm thick on a mirror, with no reflection at its front, absorbs 10.2. With only the radiative loss of a perfect absorber with that gap, a film's efficiency would be 17.1%. That is as uncertain as the absorption near the edge.", "The shift exceeds the gap that it corrects, so the strength of the absorption near the edge is uncertain. Where that absorption is strong, the index is uncertain too, even at long wavelengths. In a magnet one shift for all transitions is crude, and those within an ion's own shell, which colour many such crystals, are missing. With Pu, spin–orbit coupling could lower the edge by anything from almost nothing to about 1.2 eV, and no value from this spectrum is corrected for that. If p, d or f levels of Pu and Re form a band edge, spin–orbit coupling mixes them, which can brighten a weak or forbidden transition, though not one that parity forbids, and can shrink the spread between polarisations. r²SCAN misplaces the f levels of Pu, so the transitions from or to them are unreliable.", "The order of its spins splits polarisations that the given structure makes alike, so the spread of the onsets is unsure, and the birefringence may owe something to that order.", "The remaining notes are on the crystal's structure and ground state.", "The ground state's moments on plutonium are the spins alone, without the orbital moments that spin–orbit coupling brings. The real moments on plutonium, and their order, may be quite different, or they may vanish."]}, "run_times": {"this_property": ["HSE06 single point with band energies, 2 runs (28 atoms, 18 k-points, bands at 6 k-points, spin-polarised): 12 to 15 min each on 16 vCPUs.", "PBEsol+U single point, 2 runs (28 atoms, 8 k-points, spin-polarised): 37 to 42 s each on 4 vCPUs (Intel Xeon).", "PBEsol+U search for the lowest filling of the orbitals (28 atoms, 8 k-points, spin-polarised, light settings): 4.7 min on 4 vCPUs (Intel Xeon).", "r²SCAN single point with independent-particle optics, 2 runs (28 atoms, 120 k-points, spin-polarised): 4.5 min (1 k-point for the optics, 112 empty bands) and 64 min (168 empty bands, k·p interpolation between the k-points) on 16 vCPUs (Intel Xeon).", "Together these used 26 vCPU-hours."]}}